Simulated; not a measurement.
{"formula": "La2AuN", "space_group": "Pnma", "property": "orbital make-up of the electronic states", "method": {"name": "r²SCAN+rVV10, with Löwdin's projections of the states", "program": "our DFT code", "known_error": "In our tests on 61 crystals, our DFT code and VASP agreed within 0.05 eV on a centre and 1 point on a share nine times in ten, but another choice of orbitals often changes a share by 10 to 60% of itself, and typically moves a centre by 0.1 eV, or by 0.3 for an early metal's d and 0.7 for a metal's p."}, "notes": ["Our DFT code projects the states on free atoms' orbitals, made orthogonal by Löwdin's method, and our own script averages over energy, so counts and shares are approximate.", "A shell's centre is the mean energy of the middle 80% of its filled states, over all its element's atoms, and its marks are the means around their 10% and 90% points. Its count includes its share of the bonds, so a formally empty shell has one too.", "What a shell has below the lowest energy that is counted, as in the 2s bands of N, O and F, is left out, so its count can be short.", "Energies are from the Fermi level, and states are counted down to −12 eV. A shell may have gaps between its marks, so its centre is a mean and needn't be a level. Weight in a distant band can pull a mark far out, and the centre too.", "Densities of states are of both spins, and are converged to about 5%, except beside narrow peaks and in dips. Those at the Fermi level are averaged over about 0.1 eV, so beside a steep edge they take in its tail.", "The rest of the states lies in shells that aren't named, such as most elements' outer s, or in no orbital, as between the atoms. Most metals' empty p shells aren't projected on, so their neighbours' counts and shares take in part of that weight.", "The d shell of La is wide enough to take in part of the neighbours' states, so its weight in the filled states and at the Fermi level can be too high.", "The f shell of La is empty in the free atom, so its count is mixed in from other states, and its weight in the filled states and at the Fermi level depends much on the projection.", "These states are calculated without spin–orbit coupling, which would split Au 5d."], "structure": {"cell": {"a": 7.285, "b": 4.039, "c": 13.709}, "sites": [["La", "4c", 0.1051, 0.25, 0.2286], ["La", "4c", 0.2021, 0.25, 0.9669], ["Au", "4c", 0.1106, 0.25, 0.6422], ["N", "4c", 0.4451, 0.25, 0.4108]], "relaxed_in": "r²SCAN+rVV10", "starting_structure": "a calculated one from the Alexandria database"}, "values": {"filled_shells": {"La 5d": {"electrons_per_atom": 1.8, "centre_eV": -2.58, "lower_mark_eV": -5.0, "upper_mark_eV": -0.2}, "La 4f": {"electrons_per_atom": 0.2, "centre_eV": -2.53, "lower_mark_eV": -4.5, "upper_mark_eV": -0.3}, "Au 5d": {"electrons_per_atom": 9.6, "centre_eV": -4.94, "lower_mark_eV": -5.2, "upper_mark_eV": -4.6}, "N 2p": {"electrons_per_atom": 3.8, "centre_eV": -2.86, "lower_mark_eV": -3.4, "upper_mark_eV": -2.2}}, "states_at_the_fermi_level_per_eV_per_atom": 0.47, "mean_states_per_eV_per_atom_in_ranges_from_the_fermi_level": {"−1.5 to 0 eV": 0.33, "−0.3 to 0 eV": 0.61, "0 to 0.3 eV": 0.56, "0 to 1.5 eV": 0.65}, "shares_at_the_fermi_level_percent": {"La 5d": 63, "La 4f": 6, "N 2p": 5, "Au 5d": 2, "the rest": 24}, "states_at_the_fermi_level_per_eV_per_atom_of_its_element": {"La 5d": 0.59, "La 4f": 0.058, "Au 5d": 0.04, "N 2p": 0.09}}, "ground_state": {"method": "r²SCAN+rVV10", "program": "our DFT code", "energy_above_hull_meV_per_atom": 75, "magnetic_order": "none"}, "notes_on_the_results": {"notes": ["Within 1.5 eV of the Fermi level the density of states, per eV and atom and averaged over about 0.1 eV, is highest (0.77) at +0.75 eV. Unaveraged, it is under 0.002, as in a gap or a very light band, from about −2.02 to −1.37 eV."]}, "run_times": {"this_property": ["Our DFT code, r²SCAN+rVV10 single point with density of states (16 atoms, 135 k-points, 720-point k-mesh for the density of states): 52 s on 16 vCPUs (AMD EPYC)."]}}